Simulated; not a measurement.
{"formula": "KAlP4O12", "space_group": "C2/m", "property": "effective masses", "method": {"name": "r²SCAN without spin–orbit coupling or phonons, as the bare bands' conductivity masses, averaged over each edge's carriers at 300 K", "program": "The DFT code and BoltzTraP2 26.3.1", "known_error": "We have no test on bands as narrow as its holes', whose masses depend strongly on the functional, and whose real carriers often hop as small polarons, while in our tests the electrons' masses of 12 semiconductors were 8% off HSE06's."}, "notes": ["A carrier's mass is the harmonic mean over directions.", "The distance to the next band is the least at one k-point, among the states within 0.1 eV of the edge.", "A density-of-states mass gives the effective density of states at 300 K, and can lie under the conductivity mass where a band isn't parabolic.", "The remaining notes are on the crystal's structure and ground state.", "The gap in r²SCAN is typically 20 to 30% too narrow, by our tests."], "structure": {"cell": {"a": 16.679, "b": 12.236, "c": 5.076, "beta": 100.49}, "sites": [["K", "4i", 0.0914, 0, 0.749], ["Al", "4e", 0.25, 0.25, 0], ["P", "8j", 0.0779, 0.2237, 0.1644], ["P", "8j", 0.1907, 0.3787, 0.4703], ["O", "4g", 0, 0.2862, 0], ["O", "4i", 0.3393, 0, 0.6005], ["O", "8j", 0.0546, 0.1224, 0.2854], ["O", "8j", 0.1073, 0.3155, 0.3885], ["O", "8j", 0.1405, 0.2168, 0.9858], ["O", "8j", 0.2198, 0.37, 0.7644], ["O", "8j", 0.2498, 0.3459, 0.2949]], "relaxed_in": "r²SCAN", "starting_structure": "a measured one from the Crystallography Open Database"}, "values": {"electron_mass_mₑ": 0.56, "electron_masses_by_direction_mₑ": {"at 26° from c": 0.61, "across that direction": 0.54}, "electron_density_of_states_mass_mₑ": 0.56, "effective_density_of_conduction_states_at_300_K_per_cm3": 1e+19, "conduction_bottom_at": "Γ", "distance_to_the_next_conduction_band_eV": 1.41, "hole_mass_mₑ": 11, "hole_masses_by_direction_mₑ": {"at 5° from c": 5.3, "at 5° from the normal to the bc plane": 22, "along b": 38}, "hole_density_of_states_mass_mₑ": 7.5, "effective_density_of_valence_states_at_300_K_per_cm3": 5.2e+20, "valence_top_at": "Γ", "distance_to_the_next_valence_band_eV": 0.04}, "ground_state": {"method": "r²SCAN", "program": "dft", "energy_above_hull_meV_per_atom": 0, "magnetic_order": "none"}, "run_times": {"this_property": ["r²SCAN single point with band energies, 5 runs (36 atoms, 24 k-points): from 15 s (bands at 37 k-points) to 62 s (bands at 320 k-points) on 16 vCPUs (AMD EPYC), summing to 3.5 min.", "BoltzTraP2, band interpolation and Boltzmann transport (36 atoms, 5 bands, 295 irreducible k-points): 3 s on 4 vCPUs (AMD EPYC).", "Together these used 55 vCPU-minutes."]}}